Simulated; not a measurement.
{"material": "amorphous SiO₂/largely crystalline HfO₂ with an oxide layer of 50% Nd and 50% P", "family": "dipole layers between amorphous silica and largely crystalline hafnia", "design": {"dopant": "Nd", "codopant": "P", "share": 50}, "added_cations_1e14_per_cm2": {"Nd": 3.63, "P": 3.63}, "method": "Learned potentials made this structure. NEP89 quenched the two films, and PET-MAD relaxed them, and then, with every mass set to 25 u, melted the middle of the stack at 5000 K, held it at 3200 K for 4.5 ps, cooled it to 1400 K in 9 ps and then to 100 K, and relaxed it. r²SCAN in our DFT code at 500 eV (PAW, Γ point, dipole correction) then relaxed it for up to 12 steps, towards 0.12 eV/Å. Atoms tagged 0 stayed where the potentials put them, and those tagged 2 moved as one body. The undoped stacks' and crystalline oxides' values were calculated beforehand in our DFT code, with the same PAW files. A threshold shift is the vacuum step of a blank, which is the same stack with a layer of HfO₂, less this stack's. The learned potential is poor for open 4f shells, so it melted La in place of Nd, and only the DFT relaxation tells the two apart. There Nd is trivalent, with its 4f electrons held in the core, so their levels are left out of the gap. In trials with P alone, no chain of bonds joined the silica to the hafnia in 3 of 16 cells. The shift of such a cell is that of two separate faces with the oxide between them, and not of a bonded gate stack.", "check_against_measurements": "This method missed its check: for six elements, differences between mean shifts were 0.32 V off, where 0.25 was allowed and predicting no change gives 0.44. That supports a large change's direction, and not its size. The other quantities are unchecked. No measured shift was compared for Nd. No measured shift was compared for P.", "limits": "There is no silicon channel, gate metal or fixed charge, and the layer was put at the interface by hand. The potentials have no explicit long-range electrostatics. PET-MAD's energies favour large dipoles more than r²SCAN's do, so it probably exaggerates differences between layers. The slab's free faces can set its gap. The melt's height is fixed by an assumed volume for each oxide, which the added thickness mostly repeats.", "note": "This is one small glass. Its step scatters from glass to glass by 0.6 to 1.2 V, depending on the layer, so only the mean of many is a prediction. A state's shares are as our DFT code divides it among the atoms, and another division would give other shares.", "caution": "Some of these results are doubtful; see the notes after them.", "zero_of_the_shifts": "The blank only adds HfO₂ to HfO₂, which should shift nothing, yet its vacuum step lies 0.26 ± 0.05 V from that of the stack with no layer, for an unknown cause. So the zero of these shifts is unsure by about that much, and those from the blank were mostly more negative than the measured ones.", "threshold_shift_of_all_cells_V": {"mean": -0.519, "standard_error": 0.081, "cells": 128, "mean_from_the_stack_with_no_layer": -0.254}, "r2SCAN": {"vacuum_step_hafnia_less_silica_eV": -0.81, "slab_gap_eV": 4.428, "highest_filled_state_shares": {"Si": 0.0, "O": 0.94, "Hf": 0.05, "Nd": 0.0, "P": 0.0}, "lowest_empty_state_shares": {"Si": 0.0, "O": 0.39, "Hf": 0.61, "Nd": 0.0, "P": 0.0}, "threshold_shift_V": -0.734, "largest_force_left_eV_per_angstrom": 0.755, "dopants": {"Nd": {"effective_coordination_number": 5.54, "oxygen_bond_angstrom": 2.356, "share_of_its_oxygens_on_Si": 0.2, "share_of_its_oxygens_on_Hf": 0.6}, "P": {"effective_coordination_number": 3.95, "oxygen_bond_angstrom": 1.536, "share_of_its_oxygens_on_Si": 0.38, "share_of_its_oxygens_on_Hf": 0.31}}, "Si_O_Si_bridges": 43, "oxygens_on_one_Si": 10, "O_O_bonds": 0}, "structure_from_the_learned_potentials": {"cell_angstrom": [10.5, 10.5, 30.0], "elements": "Si O Si Si Si O O O O Si O O Si O O O O O Si O O Si O O Si Si O Si O Si O O O O Si O O Si O Si O O O Si Si O Si Si Si O Si O O O Si O O O O O O O O Si O O O O O Si O O Hf O Hf O O O O O O Hf O O O Hf Hf O Hf O O Hf Hf Hf O O Hf O Hf O O Hf Hf Hf O Hf O O O Hf O O Hf Hf Hf O O O O O O Hf O O Hf O O O O O O O O O O Hf O O Hf Hf O O O O Nd O P O O P P Nd O O O O Nd O O P O O Nd O O O O O", "tags": "000010011100010000011100110110011101101110000110110000111001101111001000221212122212212122222111211121122122221122122121122111222221111112111111111111111111111111111111", "positions_angstrom": [[8.664, 9.329, 6.382], [10.185, 8.838, 6.321], [7.684, 6.596, 6.235], [7.259, 2.282, 8.661], [8.075, 8.439, 11.749], [2.057, 10.131, 6.303], [5.978, 1.662, 7.867], [3.186, 6.17, 12.363], [3.49, 6.746, 18.601], [2.718, 2.369, 9.282], [9.453, 3.037, 5.388], [3.985, 9.291, 7.778], [4.941, 5.082, 6.408], [9.788, 2.988, 11.405], [10.035, 4.465, 7.637], [1.264, 8.725, 8.367], [8.048, 9.364, 7.902], [1.68, 3.224, 8.434], [7.469, 8.053, 8.702], [4.634, 0.219, 12.487], [3.26, 7.76, 9.747], [0.221, 9.765, 12.013], [6.226, 5.941, 5.892], [8.746, 0.332, 5.772], [5.195, 4.336, 9.326], [4.408, 5.149, 12.087], [8.416, 2.32, 7.546], [8.734, 1.761, 11.437], [4.125, 3.128, 9.509], [5.539, 1.998, 6.322], [4.389, 0.881, 6.051], [0.903, 6.654, 13.709], [1.165, 7.025, 10.977], [7.892, 1.593, 10.024], [3.386, 0.126, 7.093], [1.869, 2.408, 10.726], [0.478, 4.737, 10.065], [2.026, 5.938, 6.256], [7.086, 9.721, 11.873], [5.439, 9.614, 11.734], [6.697, 3.72, 9.207], [6.88, 1.986, 5.399], [7.811, 8.13, 5.634], [4.512, 8.522, 9.08], [0.859, 4.606, 8.551], [7.805, 2.001, 12.724], [0.758, 3.56, 11.16], [1.22, 8.806, 6.745], [1.568, 6.128, 12.324], [5.034, 5.328, 10.591], [9.922, 4.499, 6.008], [8.8, 5.603, 5.613], [1.813, 5.718, 7.857], [5.887, 7.891, 8.561], [0.694, 6.912, 15.32], [1.206, 4.528, 12.368], [5.162, 8.082, 12.343], [4.932, 5.23, 8.012], [3.539, 5.602, 5.79], [1.276, 9.518, 10.807], [9.794, 0.537, 11.707], [0.9, 5.006, 5.492], [5.027, 9.59, 10.189], [1.691, 8.203, 9.912], [7.988, 7.932, 10.222], [2.001, 6.824, 16.209], [4.967, 3.49, 6.098], [1.839, 7.519, 6.003], [9.604, 8.591, 12.182], [8.409, 1.913, 5.975], [7.998, 6.759, 7.85], [3.024, 1.074, 8.336], [6.315, 5.313, 23.086], [7.427, 3.563, 22.795], [4.471, 0.012, 20.436], [10.148, 0.061, 22.598], [7.562, 1.256, 17.232], [7.757, 1.814, 24.609], [6.073, 8.903, 17.167], [4.948, 1.81, 24.561], [10.147, 3.556, 22.594], [3.651, 0.06, 24.184], [8.483, 7.393, 19.323], [2.179, 0.06, 22.792], [7.428, 0.065, 22.796], [2.216, 5.284, 19.336], [1.063, 1.81, 23.075], [6.106, 5.348, 20.931], [1.065, 8.81, 23.077], [2.506, 8.811, 24.607], [2.506, 1.813, 24.601], [8.903, 3.56, 24.182], [1.065, 5.309, 23.076], [7.224, 1.679, 19.198], [6.07, 1.818, 20.939], [10.498, 0.466, 15.318], [6.316, 8.814, 23.084], [3.536, 5.368, 20.869], [10.101, 6.978, 20.443], [6.713, 0.52, 14.897], [4.899, 0.063, 22.601], [4.615, 7.052, 20.473], [2.255, 1.884, 19.017], [8.902, 0.063, 24.184], [7.759, 5.312, 24.612], [10.17, 3.592, 20.496], [10.2, 1.811, 24.554], [4.949, 5.312, 24.56], [2.177, 7.06, 22.794], [6.312, 1.814, 23.085], [0.388, 8.847, 20.833], [0.988, 3.613, 19.007], [3.651, 7.06, 24.186], [3.649, 3.56, 24.184], [10.117, 0.21, 20.382], [10.146, 7.059, 22.594], [4.949, 8.81, 24.557], [0.852, 1.845, 20.964], [2.506, 5.31, 24.606], [8.387, 10.182, 19.528], [3.33, 0.142, 18.714], [8.905, 7.061, 24.185], [7.759, 8.817, 24.611], [6.062, 8.728, 20.847], [4.854, 3.59, 20.473], [5.92, 0.094, 19.007], [4.898, 7.061, 22.601], [10.201, 5.309, 24.551], [4.898, 3.561, 22.602], [2.178, 3.562, 22.789], [10.201, 8.806, 24.553], [6.554, 3.633, 19.104], [8.88, 5.179, 20.591], [0.843, 6.837, 18.933], [3.552, 1.842, 20.623], [6.992, 8.778, 19.01], [0.886, 5.326, 20.985], [7.427, 7.064, 22.801], [5.842, 0.352, 16.646], [7.461, 5.453, 19.198], [8.922, 2.084, 20.139], [0.757, 0.389, 18.791], [3.482, 8.724, 20.467], [8.567, 3.994, 15.589], [8.617, 1.704, 15.1], [1.086, 9.818, 13.412], [0.895, 9.792, 14.997], [2.611, 2.377, 17.021], [0.073, 8.477, 15.322], [5.998, 7.212, 13.322], [4.062, 2.638, 16.606], [4.91, 6.431, 16.697], [5.978, 6.875, 18.886], [5.048, 2.052, 17.662], [9.862, 6.082, 15.95], [2.176, 9.74, 15.763], [5.458, 2.034, 13.376], [4.184, 3.655, 12.489], [5.629, 5.734, 13.077], [8.76, 5.136, 16.565], [3.541, 3.77, 18.966], [5.772, 7.566, 14.744], [2.04, 8.788, 18.186], [7.48, 7.343, 12.839], [4.39, 1.606, 15.458], [4.402, 4.068, 16.19], [9.126, 4.668, 17.99], [7.419, 5.874, 16.879]]}, "structure_after_r2SCAN": {"cell_angstrom": [10.5, 10.5, 30.0], "elements": "Si O Si Si Si O O O O Si O O Si O O O O O Si O O Si O O Si Si O Si O Si O O O O Si O O Si O Si O O O Si Si O Si Si Si O Si O O O Si O O O O O O O O Si O O O O O Si O O Hf O Hf O O O O O O Hf O O O Hf Hf O Hf O O Hf Hf Hf O O Hf O Hf O O Hf Hf Hf O Hf O O O Hf O O Hf Hf Hf O O O O O O Hf O O Hf O O O O O O O O O O Hf O O Hf Hf O O O O Nd O P O O P P Nd O O O O Nd O O P O O Nd O O O O O", "tags": "000010011100010000011100110110011101101110000110110000111001101111001000221212122212212122222111211121122122221122122121122111222221111112111111111111111111111111111111", "positions_angstrom": [[8.664, 9.329, 6.382], [10.185, 8.838, 6.321], [7.684, 6.596, 6.235], [7.259, 2.282, 8.661], [8.135, 8.48, 11.736], [2.057, 10.131, 6.303], [5.978, 1.662, 7.867], [3.274, 6.193, 12.34], [3.469, 8.214, 18.242], [2.733, 2.382, 9.279], [9.453, 3.037, 5.388], [3.985, 9.291, 7.778], [4.941, 5.082, 6.408], [9.844, 3.081, 11.268], [10.035, 4.465, 7.637], [1.264, 8.725, 8.367], [8.048, 9.364, 7.902], [1.68, 3.224, 8.434], [7.469, 8.053, 8.702], [4.572, -0.047, 12.601], [3.258, 7.773, 9.743], [0.249, 9.894, 11.965], [6.226, 5.941, 5.892], [8.746, 0.332, 5.772], [5.211, 4.35, 9.323], [4.488, 5.167, 12.062], [8.416, 2.32, 7.546], [8.78, 1.871, 11.349], [4.152, 3.128, 9.47], [5.539, 1.998, 6.322], [4.389, 0.881, 6.051], [1.136, 6.808, 13.769], [1.201, 7.109, 11.035], [7.91, 1.581, 9.983], [3.386, 0.126, 7.093], [1.924, 2.479, 10.742], [0.593, 4.84, 10.069], [2.026, 5.938, 6.256], [7.092, 9.728, 11.878], [5.449, 9.506, 11.713], [6.709, 3.718, 9.21], [6.88, 1.986, 5.399], [7.811, 8.13, 5.634], [4.512, 8.522, 9.08], [0.859, 4.606, 8.551], [7.821, 2.25, 12.569], [0.828, 3.653, 11.163], [1.22, 8.806, 6.745], [1.662, 6.212, 12.36], [5.071, 5.379, 10.549], [9.922, 4.499, 6.008], [8.8, 5.603, 5.613], [1.813, 5.718, 7.857], [5.887, 7.891, 8.561], [0.928, 7.185, 15.344], [1.2, 4.629, 12.398], [5.31, 7.907, 12.117], [4.932, 5.23, 8.012], [3.539, 5.602, 5.79], [1.289, 9.601, 10.757], [9.795, 0.636, 11.639], [0.9, 5.006, 5.492], [5.03, 9.619, 10.166], [1.703, 8.249, 9.924], [8.04, 7.973, 10.204], [2.224, 7.017, 16.26], [4.967, 3.49, 6.098], [1.839, 7.519, 6.003], [9.655, 8.706, 12.171], [8.409, 1.913, 5.975], [7.998, 6.759, 7.85], [3.024, 1.074, 8.336], [6.337, 6.615, 22.596], [7.449, 4.865, 22.306], [4.518, 1.395, 19.99], [10.17, 1.363, 22.108], [7.521, 2.437, 16.896], [7.78, 3.116, 24.12], [6.129, 10.097, 16.859], [4.971, 3.113, 24.072], [10.169, 4.858, 22.104], [3.673, 1.362, 23.695], [8.492, 8.577, 18.868], [2.201, 1.362, 22.303], [7.451, 1.368, 22.306], [2.201, 6.642, 18.726], [1.086, 3.112, 22.585], [6.114, 6.63, 20.487], [1.087, 10.113, 22.588], [2.529, 10.114, 24.117], [2.528, 3.115, 24.111], [8.925, 4.863, 23.693], [1.087, 6.611, 22.586], [7.303, 2.968, 18.827], [6.032, 3.082, 20.48], [10.191, 0.63, 15.061], [6.338, 10.117, 22.594], [3.52, 6.64, 20.34], [10.101, 8.234, 19.991], [6.705, 1.315, 14.745], [4.921, 1.366, 22.112], [4.624, 8.357, 20.002], [2.213, 3.084, 18.428], [8.924, 1.365, 23.695], [7.782, 6.614, 24.122], [10.195, 4.865, 19.938], [10.223, 3.114, 24.064], [4.972, 6.614, 24.07], [2.2, 8.363, 22.304], [6.335, 3.116, 22.595], [0.482, 10.125, 20.303], [1.148, 4.882, 18.515], [3.674, 8.362, 23.696], [3.671, 4.863, 23.695], [10.119, 1.501, 19.964], [10.168, 8.362, 22.104], [4.971, 10.112, 24.067], [0.893, 3.146, 20.456], [2.528, 6.612, 24.116], [8.457, 11.4, 19.08], [3.422, 1.423, 18.221], [8.927, 8.363, 23.696], [7.781, 10.119, 24.121], [6.093, 9.977, 20.391], [4.803, 4.948, 19.934], [5.982, 1.383, 18.626], [4.92, 8.363, 22.111], [10.223, 6.611, 24.061], [4.92, 4.863, 22.112], [2.2, 4.864, 22.299], [10.223, 10.108, 24.064], [6.48, 4.856, 18.687], [8.914, 6.462, 20.217], [0.764, 8.109, 18.418], [3.551, 3.277, 19.97], [7.045, 9.983, 18.591], [0.908, 6.601, 20.457], [7.449, 8.366, 22.311], [5.732, 1.48, 16.442], [7.46, 6.656, 18.854], [8.91, 3.283, 19.946], [0.752, 1.692, 18.319], [3.523, 10.1, 20.094], [8.678, 4.574, 15.451], [8.657, 2.325, 14.887], [1.144, 10.064, 13.328], [0.818, 10.133, 14.888], [2.514, 3.514, 16.436], [0.277, 8.713, 15.253], [6.12, 7.157, 13.227], [3.972, 3.656, 15.961], [4.647, 7.039, 16.522], [5.986, 8.028, 18.432], [4.919, 3.321, 17.131], [10.179, 6.4, 16.049], [2.052, 10.382, 15.706], [5.464, 1.956, 12.941], [4.181, 3.663, 12.326], [5.769, 5.681, 13.009], [8.878, 5.653, 16.48], [3.809, 5.448, 18.174], [5.84, 7.709, 14.576], [2.03, 10.11, 18.144], [7.611, 7.314, 12.788], [4.312, 2.452, 15.018], [4.284, 4.994, 15.366], [9.068, 5.137, 17.951], [7.692, 6.616, 16.672]]}, "notes_on_the_results": {"known_limit": "Where our DFT code holds a lanthanide's 4f shell in the core, it uses pslibrary's PAW files with an added f projector. That projector was set by agreement with VASP, so a repeat in VASP isn't wholly independent. "}, "run_times": ["melt and quench of 2 cells with the learned potential PET-MAD, 64 runs (168 atoms): 2,090 to 5,038 s each on 4 vCPUs (AMD EPYC, Intel Xeon).", "r²SCAN relaxation in our DFT code, 128 runs (168 atoms): 156 to 801 s each on 16 vCPUs (AMD EPYC, Intel Xeon).", "HSE06 single point in our DFT code, 4 runs (168 atoms): 459 to 855 s each on 16 vCPUs (AMD EPYC, Intel Xeon)."]}